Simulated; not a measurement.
{"formula": "EuFe2Al8", "space_group": "Pbam", "property": "relaxed structure and formation energy", "method": {"name": "r²SCAN", "program": "dft", "known_error": "On magnetic metals in our tests, it missed measured formation enthalpies by 0.08 eV per atom and volumes by 2% on average. Its competing phases and elements may have used any of our builds. Put on one zero, their energies agreed within 0.13 meV per atom in nine of ten, but about one magnetic run in fifty ended in another state."}, "notes": ["A learned potential took the relaxation's first steps, and DFT finished it. No distortion of lower symmetry was looked for, except any that an order of spins or orbitals brings, so the crystal may be unstable against one.", "The hull is built from a list of measured and predicted phases of these elements, in the same method. Most of those were relaxed by a learned potential and then loosely by DFT, which in a few left the potential's cell as it was.", "In our tests the cohesive energies of 22 transition metals missed by 0.4 eV per atom on average, and a compound carries its elements' errors in proportion.", "The states at the Fermi level are averaged over about 0.1 eV.", "A label such as Fe1 counts that element's sites, in the structure's order.", "Our list of phases has no other structure of this formula, so none was compared.", "r²SCAN can give a metal moments that are too large, or that the real one lacks, and can choose the wrong order."], "structure": {"cell": {"a": 12.473, "b": 14.349, "c": 4.035}, "sites": [["Eu", "4g", 0.1603, 0.1811, 0], ["Fe", "4g", 0.0327, 0.5862, 0], ["Fe", "4g", 0.1474, 0.9001, 0], ["Al", "2a", 0, 0, 0], ["Al", "2d", 0, 0.5, 0.5], ["Al", "4g", 0.093, 0.7443, 0], ["Al", "4g", 0.1677, 0.4522, 0], ["Al", "4h", 0.0258, 0.8672, 0.5], ["Al", "4h", 0.0486, 0.3216, 0.5], ["Al", "4h", 0.1586, 0.6195, 0.5], ["Al", "4h", 0.1669, 0.0057, 0.5], ["Al", "4h", 0.2329, 0.8273, 0.5]], "relaxed_in": "r²SCAN", "before_relaxation": {"source": "a calculated one from the Materials Project", "space_group": "Pbam", "cell": {"a": 12.43, "b": 14.32, "c": 4.029}, "sites": [["Eu", "4g", 0.1602, 0.1809, 0], ["Fe", "4g", 0.0336, 0.5851, 0], ["Fe", "4g", 0.1478, 0.9004, 0], ["Al", "2a", 0, 0, 0], ["Al", "2d", 0, 0.5, 0.5], ["Al", "4g", 0.0928, 0.7443, 0], ["Al", "4g", 0.1676, 0.4515, 0], ["Al", "4h", 0.0261, 0.8668, 0.5], ["Al", "4h", 0.0478, 0.3214, 0.5], ["Al", "4h", 0.1583, 0.6199, 0.5], ["Al", "4h", 0.1663, 0.0052, 0.5], ["Al", "4h", 0.2328, 0.8273, 0.5]]}}, "values": {"formation_energy_eV_per_atom": -0.318, "energy_above_hull_meV_per_atom": 0, "cohesive_energy_eV_per_atom": 3.98, "band_gap_eV": 0.0, "states_at_fermi_level_per_eV_per_atom": 0.38, "unenhanced_sommerfeld_coefficient_mJ_per_K2_per_mol_of_atoms": 0.9, "density_g_per_cm3": 4.41, "volume_Å3_per_atom": 16.41, "magnetic_order": "antiferromagnetic", "kind_of_order_is_decided_in_this_method": true, "net_moment_μB_per_formula_unit": 0.0, "dimensions_of_bonding": 3, "is_polar": false, "nearest_neighbours_Å": {"Fe–Al": 2.33, "Eu–Al": 3.15}, "neighbours": {"Eu": "13 Al at 3.15 to 3.34 Å", "Fe1": "9 Al at 2.39 to 2.62 Å and 1 Fe at 2.60 Å", "Fe2": "9 Al at 2.33 to 2.57 Å", "Al1 and Al3": "2 Fe at 2.33 to 2.39 Å (179 to 180° apart), 8 Al at 2.79 to 2.92 Å and 2 Eu at 3.21 to 3.34 Å [distorted cuboctahedron]", "Al2": "4 Fe at 2.40 Å and 8 Al (2 at 2.62, 2 at 2.63 and 4 at 2.99 Å)", "Al4": "3 Fe (1 at 2.42 and 2 at 2.56 Å) and 10 Al at 2.97 to 3.14 Å", "Al5, Al6, Al7, Al8 and Al9": "2 Fe at 2.51 to 2.62 Å, 8 Al at 2.62 to 3.14 Å and 2 Eu at 3.15 to 3.23 Å"}, "shortest_distances_of_other_pairs_Å": {"Eu–Fe": 3.95}, "lowest_mixture_of_other_formulas": [{"formula": "EuFe2Al10", "space_group": "Cmcm", "share_of_atoms": 0.473, "formation_energy_eV_per_atom": -0.265, "structure_is_by_analogy": true}, {"formula": "EuFe3Al9", "space_group": "C2/m", "share_of_atoms": 0.473, "formation_energy_eV_per_atom": -0.294, "structure_is_by_analogy": true}, {"formula": "EuAl2", "space_group": "Fd-3m", "share_of_atoms": 0.054, "formation_energy_eV_per_atom": -0.442, "structure_is_from": "the Materials Project"}], "energy_above_that_mixture_meV_per_atom": -29}, "notes_on_the_results": {"notes": ["The formation energy is relative to distorted bcc Eu (antiferromagnetic in r²SCAN), ferromagnetic bcc Fe and fcc Al.", "The relaxed crystal is itself among the listed phases, one from the Materials Project, and the Materials Project or the COD lists a sample in its space group.", "r²SCAN puts Eu's filled 4f levels too high, which narrows the gap of a compound of divalent Eu or closes it, and its volume can be 5% too small. r²SCAN puts the magnetic metals Cr, Fe and Co too low in energy beside many of their compounds, so one that has been made can seem unstable, most of all where that element is among its competing phases. In our tests, the formation energies of CoSb, Co₂P, Zr₂Co, HfCo₂, FeGe, FeSi and Cr₃Si lay about 0.1 to 0.2 eV per atom above measured ones, but those of Pt's alloys with Cr or Fe (CrPt₃, FePt, FePt₃ and Fe₃Pt) lay about as far below."]}, "run_times": {"relaxation_and_ground_state": ["The learned potential PET-OMat, first guess at the structure, which DFT may not use (44 atoms): 11 s on 4 vCPUs (AMD EPYC).", "r²SCAN single point, 52 runs (spin-polarised): from 23 s (44 atoms, 12 k-points) to 3.1 min (44 atoms, 84 k-points, light settings) on 16 vCPUs (AMD EPYC), summing to 65 min.", "r²SCAN relaxation, 3 runs (spin-polarised): from 60 s (44 atoms, 56 k-points, 5 steps) to 92 s (88 atoms, 45 k-points, 5 steps) on 16 vCPUs (AMD EPYC), summing to 3.8 min.", "r²SCAN single point, 10 runs (44 atoms, 84 k-points, spin-polarised, light settings): 3.4 to 26 min each on 16 vCPUs (AMD EPYC), summing to 2.3 h.", "r²SCAN single point, 3 runs (44 atoms, 84 k-points, spin-polarised, light settings): 6.4 to 13 min each on 32 vCPUs, summing to 32 min.", "r²SCAN single point, with its SCF unconverged, 3 runs (44 atoms, 84 k-points, spin-polarised, light settings): 11 to 15 min each on 16 vCPUs (AMD EPYC), summing to 38 min.", "r²SCAN single point with band energies (88 atoms, 72 k-points, bands at 54 k-points, spin-polarised): 4.0 min on 16 vCPUs (AMD EPYC).", "Together these used 83 vCPU-hours."]}}